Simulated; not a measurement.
{"formula": "Ni5Pt3", "space_group": "P4/mmm", "property": "electric field gradients and quadrupole couplings", "method": {"name": "r²SCAN", "program": "our DFT code", "known_error": "These runs use our DFT code's usual PAW data, as the ground state did."}, "notes": ["The gradients are for atoms at rest. Vzz is the tensor's principal value of largest size. A coupling is the size of eQVzz/h, for the isotope's tabulated quadrupole moment Q (Stone, IAEA, INDC(NDS)-0833, 2021). A site's number counts its element's sites in the structure's order.", "Spin–orbit coupling is left out, which can move the gradients at and beside Pt. In our tests it moved some heavy elements' by next to nothing, and Bi's in Bi₂Se₃ by over half.", "The gradients are those of the magnetic state, whose order, uneven filling of the orbitals or slight distortion can give a site a gradient or an asymmetry that the structure's symmetry forbids. Where it makes a site's atoms differ, the largest is given. An NQR line leaves out the hyperfine field of that order, which would split it.", "The remaining notes are on the crystal's structure and ground state.", "r²SCAN can give a metal moments that are too large, or that the real one lacks, and can choose the wrong order."], "caution": "Some of these results are doubtful; see the notes after them.", "structure": {"cell": {"a": 2.68, "c": 13.931}, "sites": [["Ni", "1a", 0, 0, 0], ["Ni", "2g", 0, 0, 0.2601], ["Ni", "2h", 0.5, 0.5, 0.37], ["Pt", "1b", 0, 0, 0.5], ["Pt", "2h", 0.5, 0.5, 0.1299]], "relaxed_in": "r²SCAN", "starting_structure": "a calculated one from the Alexandria database"}, "values": {"sites": {"Ni1": {"Vzz_1e21_V_per_m2": 4.03, "asymmetry": 0.0, "isotope": "61Ni", "quadrupole_coupling_size_MHz": 15.8, "highest_NQR_line_MHz": 7.89}, "Ni2": {"Vzz_1e21_V_per_m2": 1.4, "asymmetry": 0.0, "isotope": "61Ni", "quadrupole_coupling_size_MHz": 5.47, "highest_NQR_line_MHz": 2.73}, "Ni3": {"Vzz_1e21_V_per_m2": 1.42, "asymmetry": 0.0, "isotope": "61Ni", "quadrupole_coupling_size_MHz": 5.58, "highest_NQR_line_MHz": 2.79}, "Pt1": {"Vzz_1e21_V_per_m2": 6.04, "asymmetry": 0.0, "Vzz_axis": "along c"}, "Pt2": {"Vzz_1e21_V_per_m2": 6.36, "asymmetry": 0.0, "Vzz_axis": "along c"}}}, "ground_state": {"method": "r²SCAN", "program": "our DFT code", "energy_above_hull_meV_per_atom": 37, "magnetic_order": "ferromagnetic"}, "notes_on_the_results": {"notes": ["By Löwdin's projections in our DFT code, Pt1's d orbitals hold 9.04 electrons, and dxy + dx²−y² − (dxz + dyz)/2 − dz² is −0.09, with z along the axis of Vzz; Pt2's d orbitals hold 9.03 electrons, and dxy + dx²−y² − (dxz + dyz)/2 − dz² is −0.08, with z along the axis of Vzz. These counts move charge from anions to cations, so they compare only between sites with like neighbours, and to about 0.03 electron. A positive imbalance makes Vzz more positive, but uneven p orbitals, which aren't counted, often outweigh it.", "The gradient at Pt1 and Pt2 is what is left of large parts that cancel.", "The gradient at Ni1, Ni2 and Ni3 is less sure than the known error says. In our repeats of gradients over 0.3 × 10²¹ V/m² that passed our other checks, our DFT code's and VASP's sizes differed by over a quarter at 17 of 48 sites of Ni, against 4% of the sites of most other elements.", "At Ni1, Ni2 and Ni3, a coarser mesh of k-points may change the gradient by up to a quarter, or by 0.04 × 10²¹ V/m² where it is small.", "We haven't compared a gradient at Pt1 and Pt2 with measurement, so the known error doesn't cover it.", "The remaining notes are on the crystal's structure and ground state.", "Another structure of this formula, one from Alexandria in space group Cmmm, lies 23 meV per atom below the crystal."]}, "run_times": {"this_property": ["Our DFT code, r²SCAN single point with electric field gradients (8 atoms, 3,872 k-points, spin-polarised): 59 s on 16 vCPUs (Intel Xeon).", "Our DFT code, r²SCAN single point with electric field gradients on a coarser k-mesh as a check (8 atoms, 1,944 k-points, spin-polarised): 4.1 min on 4 vCPUs (Intel Xeon).", "Our DFT code, r²SCAN single point (8 atoms, 900 k-points, spin-polarised): 1.8 min on 4 vCPUs (AMD EPYC).", "Together these used 39 vCPU-minutes."]}}